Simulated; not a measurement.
{"formula": "Na3NdSc2Te6", "space_group": "C2/m", "property": "point defect", "of": {"defect": "Mg on Sc's site"}, "method": {"name": "r²SCAN+rVV10 supercell at one k-point, searched from several starting structures in PBEsol, corrected for its size, and set against HSE06's band edges", "program": "VASP 6.6.1, with our DFT code for the band edges and the permittivity, and pydefect 0.10.1 for the correction", "known_error": "Twenty-four acceptors' levels were 0.26 eV from measured ones on average, and mostly too deep; formation energies were 0.5 eV off for Schottky and Frenkel pairs, nearly all in halides, and a like calculation of neutral oxygen vacancies was 0.8 eV off."}, "notes": ["Charges from +1 to −1 were calculated, in a supercell of 48 atoms whose images lie 11.7 Å apart. There, at one mean-value k-point, away from Γ, VASP relaxed nine defect structures with PBEsol, and then, with r²SCAN+rVV10, the best at each charge that the defect held. A relaxation stops, often at its first step in the second functional, once it is predicted to gain under 4 meV more in the first or 8 meV in the second, and that gain is counted. One that runs out of steps may have up to 50 meV left. The size correction (after Kumagai and Oba) uses a static permittivity of 10.4 to 19.8 by axis.", "Only the nearest neighbours are listed, so longer bonds may be left out.", "The remaining notes are on the crystal's structure and ground state.", "Nd is calculated as trivalent, with its 4f electrons held in the core, so their moment and levels are left out. Its PAW file is pslibrary's, regenerated with an added f projector that was set by agreement with VASP.", "Without spin–orbit coupling, a narrow gap in r²SCAN+rVV10 of a compound of Sb, Te, Hg or Tl can be too wide as well as too narrow.", "With spin–orbit coupling a gap in r²SCAN+rVV10 is usually too narrow, so it needn't be nearer the real one than the gap without.", "The ground state's values with spin–orbit coupling are our DFT code's without it, plus the changes that VASP finds in r²SCAN, since our DFT code can't add it with our PAW files that hold 4f electrons in the core."], "caution": "The crystal's structure or ground state is in some doubt; see the notes after the results.", "values": {"host_band_gap_eV": 1.52, "stable_charges": [0, -1], "transition_levels": [{"charges": "0/-1", "above_valence_band_eV": 0.02, "below_conduction_band_eV": 1.49, "kind": "shallow acceptor"}], "formation_energy_with_fermi_level_at_valence_band_top_eV": {"+1": 1.27, "0": 0.64, "-1": 0.67}, "formation_energy_with_fermi_level_in_mid_gap_eV": -0.09, "growth_for_these_energies": {"favours_the_defect": "most", "chemical_potentials_from_elements_at_0_K_eV": {"Mg": -2.0, "Sc": -3.83}, "in_equilibrium_with": ["the phases into which the crystal would decompose, in its place", "solid NaScTe₂ (structure by analogy)", "solid MgTe₂ from the Materials Project", "solid NaTe₃ from the Materials Project", "solid Na₂Mg₂Te₃ (structure by analogy)"]}}, "structure": {"cell": {"a": 7.481, "b": 12.965, "c": 7.824, "beta": 108.7}, "sites": [["Na", "2a", 0, 0, 0], ["Na", "4g", 0, 0.3402, 0], ["Nd", "2d", 0, 0.5, 0.5], ["Sc", "4h", 0, 0.1679, 0.5], ["Te", "4i", 0.2237, 0, 0.7283], ["Te", "8j", 0.2468, 0.1761, 0.2702]], "relaxed_in": "r²SCAN+rVV10", "starting_structure": "a calculated one from the Alexandria database"}, "ground_state": {"method": "r²SCAN+rVV10", "program": "our DFT code", "energy_above_hull_meV_per_atom": 12, "magnetic_order_without_4f_moments": "none"}, "notes_on_the_results": {"notes": ["Aligned by the mean electrostatic potential, HSE06's valence-band top lies 0.20 eV below r²SCAN+rVV10's, and its conduction-band bottom 0.22 eV above r²SCAN+rVV10's, whose gap is 1.10 eV with the supercell's settings. These values leave out spin–orbit coupling, which narrows the ground state's gap by 0.28 eV. The 4f electrons of Nd are held in the core, so any band edge, level or trapping that they would bring is left out. Unless it is said below, a deep level stays put while those edges move, so its depth changes by that edge's shift.", "The level (0/−1) is shallow: no deeper state of its hole was found by a search that began in PBEsol, and a hydrogen-like model with a calculated band mass of 0.44 free-electron masses binds it by roughly 0.024 eV. No positive state was found to be stable in the gap (though the crossing (+1/−1) lies only 0.30 eV inside the valence band).", "At a charge of −1, it has 6 Te at 3.00 to 3.03 Å, where Sc had 6 Te at 2.96 Å.", "At a charge of +1 it or the atoms near it can rearrange, but the best such structure that was found misses being stable by 0.63 eV where it comes nearest: it has 6 Te at 2.80 to 3.09 Å, where Sc had 6 Te at 2.96 Å, and lies 0.5 Å off the site, and two Te have formed a bond of 3.17 Å.", "These energies put the crystal 12 meV per atom above its competing phases of other formulas, which is within the functional's error, so it is taken as level with them, which narrows the chemical potentials' range or fixes them.", "With the Fermi level less than 0.85 eV below the conduction-band bottom its energy is below zero, so it would form until it had pushed the Fermi level back.", "The remaining notes are on the crystal's structure and ground state.", "The ground state's band edges weren't searched for again with spin–orbit coupling, so its gap with that may be too wide."]}, "run_times": {"this_property": ["Our DFT code, r²SCAN single point, 2 runs (12 atoms): 13 s (3×3×3 k-mesh) and 31 s (108 k-points) on 4 vCPUs (Intel Xeon).", "Our DFT code, r²SCAN single point with band energies (12 atoms, 3×3×3 k-mesh, bands at 69 k-points): 12 s on 16 vCPUs (Intel Xeon).", "Our DFT code, r²SCAN single point with band energies, 3 runs (12 atoms): from 18 s (3×3×3 k-mesh, bands at 15 k-points) to 25 s (3×3×3 k-mesh, bands at 32 k-points) on 4 vCPUs (Intel Xeon), summing to 62 s.", "Our DFT code, HSE06 single point with band energies (12 atoms, 45 k-points, bands at 4 k-points): 3.9 min on 16 vCPUs (Intel Xeon).", "Our DFT code, r²SCAN DFPT Γ-point phonons, permittivity and Born charges with their ground state (12 atoms, 45 k-points, 96-point k-mesh for the field's response in a reduced basis): 13 min on 16 vCPUs (AMD EPYC).", "Our DFT code, r²SCAN DFPT permittivity and Born charges with their ground state (12 atoms, 180 k-points, 640-point k-mesh for the field's response in a reduced basis): 23 min on 16 vCPUs (Intel Xeon).", "pydefect, finite-size charge corrections, 11 runs: 2 to 4 s each on 4 vCPUs, summing to 33 s.", "Its runs, timed or not, include those on the perfect crystal, and any on an element, but not those behind its hull of competing phases."]}}